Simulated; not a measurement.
{"formula": "CrSnS3", "space_group": "P2_1/m", "property": "relaxed structure and formation energy", "method": {"name": "r²SCAN+rVV10", "program": "dft", "known_error": "On layered crystals in our tests, it missed measured formation enthalpies by 0.08 eV per atom and volumes by 1.9% on average. Its competing phases and elements may have used any of our builds. Put on one zero, their energies agreed within 0.13 meV per atom in nine of ten, but about one magnetic run in fifty ended in another state."}, "notes": ["A learned potential took the relaxation's first steps, and DFT finished it. No distortion of lower symmetry was looked for, except any that an order of spins or orbitals brings, so the crystal may be unstable against one.", "The values with spin–orbit coupling rest on a further run, with no atom moved and the spins started along c. All the others leave it out.", "The hull is built from a list of measured and predicted phases of these elements, in the same method. Most of those were relaxed by a learned potential and then loosely by DFT, which in a few left the potential's cell as it was.", "In our tests the cohesive energies of 22 transition metals missed by 0.4 eV per atom on average, and a compound carries its elements' errors in proportion.", "A label such as S1 counts that element's sites, in the structure's order.", "Our list of phases has no other structure of this formula, so none was compared.", "r²SCAN+rVV10 can give a metal moments that are too large, or that the real one lacks, and can choose the wrong order."], "caution": "Some of these results are doubtful; see the notes after them.", "structure": {"cell": {"a": 6.424, "b": 3.635, "c": 8.727, "beta": 91.22}, "sites": [["Cr", "2e", 0.0759, 0.25, 0.1663], ["Sn", "2e", 0.4256, 0.25, 0.794], ["S", "2e", 0.0618, 0.25, 0.6862], ["S", "2e", 0.3759, 0.25, 0.338], ["S", "2e", 0.7718, 0.25, 0.9905]], "relaxed_in": "r²SCAN+rVV10", "before_relaxation": {"source": "a calculated one from the Alexandria database", "space_group": "P2_1/m", "cell": {"a": 6.528, "b": 3.636, "c": 9.176, "beta": 90.9}, "sites": [["Cr", "2e", 0.0727, 0.25, 0.164], ["Sn", "2e", 0.4269, 0.25, 0.805], ["S", "2e", 0.0624, 0.25, 0.6982], ["S", "2e", 0.3683, 0.25, 0.3221], ["S", "2e", 0.7861, 0.25, 0.9898]]}}, "values": {"formation_energy_eV_per_atom": -0.715, "energy_above_hull_meV_per_atom": 76, "cohesive_energy_eV_per_atom": 4.0, "band_gap_eV": 0.0, "states_at_fermi_level_per_eV_per_atom": 0.07, "unenhanced_sommerfeld_coefficient_mJ_per_K2_per_mol_of_atoms": 0.17, "density_g_per_cm3": 4.35, "volume_Å3_per_atom": 20.38, "magnetic_order": "antiferromagnetic", "kind_of_order_is_decided_in_this_method": true, "net_moment_μB_per_formula_unit": 0.0, "formation_energy_with_spin_orbit_eV_per_atom": -0.711, "band_gap_with_spin_orbit_eV": 0.0, "states_at_fermi_level_with_spin_orbit_per_eV_per_atom": 0.07, "dimensions_of_bonding": 2, "is_polar": false, "nearest_neighbours_Å": {"Cr–S": 2.41, "Sn–S": 2.5}, "neighbours": {"Cr": "6 S at 2.41 to 2.49 Å [CrS₆ octahedron, angles 84 to 98°]", "Sn": "6 S at 2.50 to 2.92 Å", "S1": "2 Cr at 2.41 Å and 1 Sn at 2.50 Å", "S2": "1 Cr at 2.42 Å and 2 Sn at 2.51 Å", "S3": "3 Cr (1 at 2.46 and 2 at 2.49 Å) and 3 Sn (1 at 2.78 and 2 at 2.92 Å)"}, "shortest_distances_of_other_pairs_Å": {"Cr–Cr": 3.54, "Sn–Sn": 3.64, "Cr–Sn": 3.69}, "lowest_mixture_of_other_formulas": [{"formula": "Cr2S3", "space_group": "R-3", "share_of_atoms": 0.5, "formation_energy_eV_per_atom": -1.059, "structure_is_from": "the Materials Project"}, {"formula": "Sn2S3", "space_group": "Pnma", "share_of_atoms": 0.5, "formation_energy_eV_per_atom": -0.523, "structure_is_from": "the Materials Project"}], "energy_above_that_mixture_meV_per_atom": 76}, "notes_on_the_results": {"notes": ["The states at the Fermi level are averaged over about 0.1 eV. Its bands overlap so little that this average may be what gives it most of them, so they and the Sommerfeld coefficient are only rough.", "Through its 6 S, Cr shares edges with 4 Cr and 5 Sn, and corners with 3 Sn. Through its 6 S, Sn shares edges with 5 Cr and 4 Sn, and corners with 3 Cr.", "The strongest bonds, judged by their lengths, form layers, and the shortest contact between those is S–S at 3.68 Å.", "The formation energy is relative to antiferromagnetic bcc Cr, grey Sn and orthorhombic S₈.", "Any gap is under 0.05 eV, as the valence and conduction bands touch or nearly do. They are at most 0.04 eV apart.", "With spin–orbit coupling any gap is at most 0.04 eV.", "Its bands, in r²SCAN+rVV10, touch or overlap only slightly, and that functional can close a real gap."]}, "run_times": {"relaxation_and_ground_state": ["The learned potential PET-OMat, first guess at the structure, which DFT may not use (10 atoms): 10 s on 4 vCPUs (Intel Xeon).", "r²SCAN+rVV10 single point (10 atoms, 40 k-points, spin-polarised): 12 s on 4 vCPUs (AMD EPYC).", "r²SCAN+rVV10 single point, 14 runs (light settings): from 4 s (10 atoms, 216 k-points) to 15 s (20 atoms, 120 k-points, spin-polarised) on 16 vCPUs (AMD EPYC), summing to 2.5 min.", "r²SCAN+rVV10 relaxation, 5 runs (spin-polarised): from 15 s (10 atoms, 192 k-points, 5 steps) to 31 s (20 atoms, 100 k-points, 8 steps) on 16 vCPUs (AMD EPYC), summing to 2.1 min.", "r²SCAN+rVV10 single point with band energies, 3 runs (20 atoms, 216 k-points, spin-polarised): from 24 s (bands at 11 k-points) to 40 s (bands at 177 k-points) on 16 vCPUs (AMD EPYC), summing to 89 s.", "r²SCAN+rVV10 single point with density of states (20 atoms, 70 k-points, 560-point k-mesh for the density of states, spin-polarised): 50 s on 16 vCPUs (AMD EPYC).", "r²SCAN+rVV10+SOC single point with density of states (20 atoms, 70 k-points, 560-point k-mesh for the density of states): 21 min on 16 vCPUs (AMD EPYC).", "r²SCAN+rVV10+SOC single point with band energies (20 atoms, 70 k-points, bands at 15 k-points): 42 s on 16 vCPUs (AMD EPYC).", "Together these used 7.5 vCPU-hours."]}}